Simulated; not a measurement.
{"formula": "Cs4LiMn3Br12", "space_group": "Im-3m", "property": "plasma frequency and Fermi velocity", "method": {"name": "r²SCAN+U+rVV10 (U = 1.7 eV on Mn)", "program": "The DFT code and BoltzTraP2 26.3.1", "known_error": "In our tests on 28 metals, its plasma frequencies missed the measured ones by 13% in the median and were mostly too high, most of all in the magnets Fe and FeSn, at 1.7 and 2.6 times the measured."}, "notes": ["BoltzTraP2 interpolated the bands from 47 irreducible k-points. The sums over the Fermi surface are at 300 K, without spin–orbit coupling. The plasma frequency is Drude's, unscreened. All electrons are taken to have one mean free path λ, which isn't calculated. Correlations that make electrons heavier are left out.", "These figures depend on the U, and this method can leave a real Mott insulator metallic.", "These are the figures of the magnetic order that is given, and can change much with that order.", "The remaining notes are on the crystal's structure and ground state.", "r²SCAN+U+rVV10 can choose the wrong magnetic order, or give one to a crystal that really has none."], "caution": "The crystal's structure or ground state is in some doubt; see the notes after the results.", "values": {"plasma_frequency_eV": 1.17, "rms_fermi_velocity_1e5_m_per_s": 2.53, "resistivity_times_mean_free_path_1e-16_ohm_m2": 97.7, "spin_polarisation_of_current_percent": 100}, "structure": {"cell": {"a": 10.687}, "sites": [["Cs", "8c", 0.25, 0.25, 0.25], ["Li", "2a", 0, 0, 0], ["Mn", "6b", 0, 0.5, 0.5], ["Br", "12d", 0.25, 0, 0.5], ["Br", "12e", 0.258, 0, 0]], "relaxed_in": "r²SCAN+U+rVV10 (U = 1.7 eV on Mn)", "starting_structure": "a calculated one from the Alexandria database"}, "ground_state": {"method": "r²SCAN+U+rVV10", "program": "dft", "energy_above_hull_meV_per_atom": 19, "magnetic_order": "ferromagnetic"}, "notes_on_the_results": {"notes": ["The mean plasma frequency is 1.17 eV for the majority spin and 0.00 eV for the minority spin, which add in squares. In these sums the two spins have 0.25 and 0.00 states per eV and atom. With one relaxation time, the current's spin polarisation is 100%, in favour of the majority spin.", "The remaining notes are on the crystal's structure and ground state.", "The ground state's Fermi level lies about 0.3 eV below a gap of about 2.9 eV, with 1 hole between them for every 20 atoms. A functional without exact exchange, or a high symmetry, can spread out a carrier that the real crystal traps.", "The crystal comes out as a metal with its U, which suits insulators: a U favours moments, and an order of charges or orbitals that would open a gap can be missed."]}, "run_times": {"this_property": ["r²SCAN+U+rVV10 single point with band energies, 5 runs (20 atoms, 256 k-points, spin-polarised): from 34 s (bands at 10 k-points) to 2.8 min (bands at 320 k-points) on 16 vCPUs (Intel Xeon), summing to 7.3 min.", "BoltzTraP2, band interpolation and Boltzmann transport, 3 runs (20 atoms, 9 bands): from 2 s (10 irreducible k-points) to 3 s (47 irreducible k-points) on 4 vCPUs (AMD EPYC), summing to 7 s.", "Together these used 2.0 vCPU-hours."]}}